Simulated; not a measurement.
{"formula": "AlNSCl3", "space_group": "P2_1/c", "property": "refractive index and optical absorption", "method": {"name": "r²SCAN+rVV10 by independent particles, moved to HSE06's gap, without excitons, local fields, phonons or spin–orbit coupling", "program": "dft", "known_error": "In our tests on three crystals of molecules or rare-gas atoms the refractive index was 6 to 9% too high, partly because their relaxed cells are denser than the measured ones."}, "notes": ["Local fields, which are strong in a molecule or a molecular ion, would lower the index most along its bonds, and can halve the birefringence.", "The onsets rest on HSE06's gap, which is too narrow in such crystals, and leave out excitons, which lower a real edge and so take back much of that error, or reverse it. In our two tests, that gap lay 0.3 and 0.4 eV above the measured edge of absorption.", "The remaining notes are on the crystal's structure and ground state.", "In a crystal of molecules, the gap in r²SCAN+rVV10 was typically 35 to 45% narrower than by G₀W₀ in our tests."], "values": {"refractive_index_at_long_wavelengths": 1.83, "electronic_permittivity": 3.36, "refractive_index_at_589_nm": 1.9, "refractive_index_at_589_nm_by_polarisation": {"along b": 1.75, "at 27° from c": 1.89, "at 55° from a": 2.04}, "birefringence_at_long_wavelengths": 0.231, "birefringence_at_589_nm": 0.293, "abbe_number": 15, "onset_of_direct_absorption_at_1_per_μm_eV": 3.62, "onset_above_band_gap_eV": 0.05, "onset_of_direct_absorption_at_10_per_μm_eV": 3.63, "direct_absorption_at_589_nm_per_μm": 0, "efficiency_of_an_ideal_solar_cell_0.5_μm_thick_by_direct_absorption_percent": 0.8}, "structure": {"cell": {"a": 7.264, "b": 9.389, "c": 9.314, "beta": 117.49}, "sites": [["Al", "4e", 0.2609, 0.1318, 0.1606], ["N", "4e", 0.3958, 0.0439, 0.0463], ["S", "4e", 0.3488, 0.5351, 0.3744], ["Cl", "4e", 0.0872, 0.5271, 0.7086], ["Cl", "4e", 0.1095, 0.18, 0.5439], ["Cl", "4e", 0.4524, 0.6726, 0.1277]], "relaxed_in": "r²SCAN+rVV10", "starting_structure": "a calculated one from the Materials Cloud three-dimensional crystals database, as copied in the data set Massive Atomic Diversity"}, "ground_state": {"method": "r²SCAN+rVV10", "program": "dft", "energy_above_hull_meV_per_atom": 180, "magnetic_order": "none"}, "notes_on_the_results": {"notes": ["Every transition is moved up by 0.83 eV, which makes the least direct gap 3.62 eV, as in HSE06. The band gap in HSE06 is 3.57 eV, and without phonons nothing is absorbed between the two.", "The transition across r²SCAN+rVV10's least direct gap, at Γ, is forbidden or nearly so: its Kane energy 2|p|²/m is under 0.01 eV. The first transition at that point whose mean Kane energy is 1 eV or more lies 1.80 eV higher. But absorption is strong just above that gap, so the transition across the least direct gap doesn't describe the edge.", "The polarisations' onsets lie close together: their spread, from where one reaches 1 per μm to where all do, is 0.01 eV.", "Up to 11 eV, the mean ε₂, smoothed by 0.1 eV, has 5 peaks, of which the lowest in energy and the most prominent are 2.9 at 3.7 eV, 3.4 at 5.4 eV, 2.6 at 8.3 eV and 5.1 at 10.7 eV."]}, "run_times": {"this_property": ["HSE06 single point with band energies (24 atoms, 20 k-points, bands at 7 k-points): 38 s on 32 vCPUs (Intel Xeon).", "r²SCAN+rVV10 single point with independent-particle optics (24 atoms, 36 k-points, 174 bands, k·p interpolation between the k-points): 31 s on 16 vCPUs (Intel Xeon).", "r²SCAN+rVV10 single point with independent-particle optics (24 atoms, 36 k-points, 1 k-point for the optics, 47 empty bands): 18 s on 16 vCPUs (AMD EPYC).", "Together these used 33 vCPU-minutes."]}}